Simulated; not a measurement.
{"material": "amorphous Ta₃₆Ge₂₈Zr₂₂Hf₁₄ oxide", "family": "optical oxide films and glasses", "design": {"base": "Ta", "second": "Hf", "second_percent": 14, "third": "Ge", "third_percent": 28, "fourth": "Zr", "fourth_percent": 22}, "nominal_atomic_percent": {"Ge": 8.81, "Hf": 4.4, "O": 68.55, "Ta": 11.32, "Zr": 6.92}, "method": "The learned potential PET-MAD-S 1.6 cooled 6 melts of about 101 atoms (starting temperature 3900 to 4500 K) at 86 to 99 K/ps, with its pressure corrected to DFT's, to 45% of their starting temperature, and then to 300 K in a few ps. r²SCAN+rVV10 then relaxed each glass's atoms and volume at 0 K. Springs kept the hot anions from pairing. So fast a quench leaves more disorder than a real glass has, and the composition may really crystallise or unmix. VASP then calculated the cells in r²SCAN+rVV10 at one k-point, without spin. A cell counts as relaxed if no force is over 0.15 eV/Å. A learned potential proposes how the ions follow a strain or a field, and directions in which it slides are pinned. That can leave one cell's modulus a fifth too high. The moduli are Voigt's averages, an upper bound. Neighbours are counted within 1.32 times the cation's usual distance to its three nearest anions, and their means are over the cations. The mean bond length averages each kind of bond's median. The formation energy is from the elements' crystals and molecules, whose runs had their own cutoff and k-meshes, with no correction. The electrons' responses are plain r²SCAN's. The spectrum is of independent electrons on a finer mesh, with the empty bands raised by HSE06's shift. Tauc's line is fitted where α is 30,000 to 200,000 per cm, and no gap is given where it ends well below the cells' lowest transitions. The index is at 633 nm, from ε∞ in a finite field, with that spectrum's dispersion.", "check_against_measurements": {"summary": "Against measurements on dense films and bulk glasses of oxides and oxynitrides, this method's mean error, and its root-mean-square error in a change, were: density 1% low and 5% (45 cases); Young's modulus 18% low and 21% (29 cases); index 1% high and 3% (34 cases); dielectric constant κ 3% low and 37% (76 cases); Tauc gap 13% low and 23% (31 cases, and 1 with no value). Over amorphous materials of all sorts, they were 1% high and 2% for 50 bond lengths, and 1% high and 13% for 53 coordination numbers. No formation energy or thermal conductivity was compared.", "properties": {"density": {"bar": "met", "least_change_taken_as_resolved": "12%"}, "Young's modulus": {"bar": "missed, with an error in a change of 21% (23% among films), against a bar of 11% and 64% for predicting no change", "least_change_taken_as_resolved": "26%"}, "refractive index": {"bar": "missed, with an error in a change of 4.1% among films, against a bar of 3.5% and 19% for predicting no change", "least_change_taken_as_resolved": "7%"}, "dielectric constant κ": {"bar": "missed, with an error in a change of 37% (45% among films), against a bar of 15% and 90% for predicting no change", "least_change_taken_as_resolved": "57%"}, "Tauc gap": {"bar": "missed, with an error in a change of 23%, against a bar of 9% and 39% for predicting no change", "least_change_taken_as_resolved": "26%"}, "mean bond length": {"bar": "missed, with an error in a change of 2.7% among films, against a bar of 2% and 22% for predicting no change", "least_change_taken_as_resolved": "4%"}, "mean coordination number": {"bar": "missed, with an error in a change of 13% (15% among films), against a bar of 10% and 69% for predicting no change", "least_change_taken_as_resolved": "17%"}}}, "density_g_per_cm3": {"mean": 6.454, "standard_error": 0.113, "cells": 6}, "youngs_modulus_gpa": {"mean": 99.154, "standard_error": 5.029, "cells": 6}, "refractive_index": {"mean": 1.997, "standard_error": 0.027, "cells": 4}, "static_dielectric_constant": {"mean": 14.455, "standard_error": 1.218, "cells": 4}, "tauc_gap_ev": {"mean": 4.949, "standard_error": 0.108, "cells": 4}, "mean_coordination": {"mean": 5.532, "standard_error": 0.071, "cells": 6}, "mean_bond_length_angstrom": {"mean": 1.978, "standard_error": 0.005, "cells": 6}, "formation_energy_ev_per_atom": {"mean": -2.897, "standard_error": 0.009, "cells": 6}, "reuss_lower_bound_on_youngs_modulus_gpa": 86.896, "neighbours": {"Ge": {"O": {"number": 4.245, "median_distance_angstrom": 1.764}}, "Hf": {"O": {"number": 6.37, "median_distance_angstrom": 2.1}}, "O": {"Ge": {"number": 0.543, "median_distance_angstrom": 1.764}, "Hf": {"number": 0.415, "median_distance_angstrom": 2.1}, "Ta": {"number": 0.942, "median_distance_angstrom": 1.953}, "Zr": {"number": 0.638, "median_distance_angstrom": 2.119}}, "Ta": {"O": {"number": 5.735, "median_distance_angstrom": 1.953}}, "Zr": {"O": {"number": 6.286, "median_distance_angstrom": 2.119}}}, "spectrum": {"note": "Near and below the gap it includes the defect states that so fast a quench leaves.", "photon_energy_ev": [3.9, 4.4, 4.9, 5.4, 5.9, 6.4, 6.9, 7.4, 7.9], "epsilon_2": [0.0, 0.0, 0.014, 0.339, 1.367, 2.783, 4.025, 4.613, 4.645]}, "notes_on_the_results": {"remarks": ["HSE06's highest filled and lowest empty levels at Γ, which may be a defect's, lie 4.93, 5.08, 4.88, 5.00 eV apart in the cells. It puts the six levels on each side of the gap 1.11 eV further apart, on average, than r²SCAN does.", "Tauc's line is fitted to the cells' mean r²SCAN spectrum of independent electrons, raised by that much, where α is 30,000 to 200,000 cm⁻¹. α first reaches 10,000 cm⁻¹ at 5.15 eV and 100,000 cm⁻¹ at 5.75 eV.", "The cells' own indices are 2.075, 1.960, 1.973, 1.977, and those cells' mean density is 6.378 g/cm³."]}, "run_times": ["melt and quench on the learned potential PET-MAD-S 1.6 (with VASP's single points, to correct its pressure), 6 runs (98 to 102 atoms): 9,352 to 10,259 s each on 4 vCPUs (AMD EPYC).", "r²SCAN+rVV10 relaxation in VASP, 6 runs (98 to 102 atoms): 836 to 3,992 s each on 16 vCPUs (AMD EPYC, Intel Xeon).", "r²SCAN response to a field in VASP, 4 runs (98 to 102 atoms): 1,774 to 3,394 s each on 16 vCPUs (AMD EPYC).", "r²SCAN+rVV10 force constants in VASP, 4 runs (98 to 102 atoms): 968 to 1,500 s each on 16 vCPUs (AMD EPYC, Intel Xeon).", "r²SCAN+rVV10 elastic constants in VASP, 6 runs (98 to 102 atoms): 1,880 to 5,103 s each on 16 vCPUs (AMD EPYC, Intel Xeon).", "HSE06 levels in VASP, 4 runs (98 to 102 atoms): 268 to 411 s each on 16 vCPUs (AMD EPYC, Intel Xeon).", "r²SCAN optical spectrum in VASP, 4 runs (98 to 102 atoms): 704 to 1,061 s each on 16 vCPUs (AMD EPYC, Intel Xeon)."]}